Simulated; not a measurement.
{"formula": "Ba5Au2", "space_group": "C2/c", "property": "electric field gradients and quadrupole couplings", "method": {"name": "r²SCAN", "program": "dft", "known_error": "These runs use the DFT code's usual PAW data, as the ground state did."}, "notes": ["The gradients are for atoms at rest. Vzz is the tensor's principal value of largest size. A coupling is the size of eQVzz/h, for the isotope's tabulated quadrupole moment Q (Stone, IAEA, INDC(NDS)-0833, 2021). A site's number counts its element's sites in the structure's order.", "Spin–orbit coupling is left out, which can move the gradients at and beside Au. In our tests it moved some heavy elements' by next to nothing, and Bi's in Bi₂Se₃ by over half.", "The gradients are those of the magnetic state, whose order, uneven filling of the orbitals or slight distortion can give a site a gradient or an asymmetry that the structure's symmetry forbids. Where it makes a site's atoms differ, the largest is given. An NQR line leaves out the hyperfine field of that order, which would split it.", "The remaining notes are on the crystal's structure and ground state.", "r²SCAN can give a metal moments that are too large, or that the real one lacks, and can choose the wrong order."], "caution": "Some of these results are doubtful; see the notes after them.", "values": {"sites": {"Ba1": {"Vzz_1e21_V_per_m2": -3.47, "asymmetry": 0.5, "isotope": "137Ba", "quadrupole_coupling_size_MHz": 19.8, "highest_NQR_line_MHz": 10.3}, "Ba2": {"Vzz_1e21_V_per_m2": -6.05, "asymmetry": 0.5, "isotope": "137Ba", "quadrupole_coupling_size_MHz": 34.5, "highest_NQR_line_MHz": 18.0}, "Ba3": {"Vzz_1e21_V_per_m2": 4.06, "asymmetry": 0.44, "isotope": "137Ba", "quadrupole_coupling_size_MHz": 23.2, "highest_NQR_line_MHz": 12.0}, "Au": {"Vzz_1e21_V_per_m2": 16.8, "asymmetry": 0.68, "Vzz_axis": "along c", "isotope": "197Au", "quadrupole_coupling_size_MHz": 223, "highest_NQR_line_MHz": 120}}}, "structure": {"cell": {"a": 19.71, "b": 7.737, "c": 8.436, "beta": 98}, "sites": [["Ba", "4e", 0, 0.0687, 0.25], ["Ba", "8f", 0.0949, 0.4065, 0.9182], ["Ba", "8f", 0.2124, 0.0623, 0.3282], ["Au", "8f", 0.1085, 0.1983, 0.5828]], "relaxed_in": "r²SCAN", "starting_structure": "a calculated one from the Open Quantum Materials Database"}, "ground_state": {"method": "r²SCAN", "program": "dft", "energy_above_hull_meV_per_atom": 9, "magnetic_order": "ferromagnetic", "kind_of_order_is_decided_in_this_method": false}, "notes_on_the_results": {"notes": ["The gradient at Au is less sure than the known error says. Those of linear gold(I) were 11 to 38% too small, and those of square-planar gold(III) up to 1.9 mm/s off, most of all where the measured one is near zero.", "At Ba1, Ba2 and Ba3, a coarser mesh of k-points may change the gradient by up to a quarter, or by 0.04 × 10²¹ V/m² where it is small."]}, "run_times": {"this_property": ["r²SCAN single point with electric field gradients (14 atoms, 360 k-points, spin-polarised): 12 min on 16 vCPUs (Intel Xeon).", "r²SCAN single point with electric field gradients on a coarser k-mesh as a check (14 atoms, 162 k-points, spin-polarised): 4.8 min on 16 vCPUs (Intel Xeon).", "Together these used 4.4 vCPU-hours."]}}